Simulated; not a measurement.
{"formula": "NaFeAs", "space_group": "P4/nmm", "property": "Bader charges", "method": {"name": "r²SCAN, with Bader's analysis of the density", "program": "our DFT code", "known_error": "In our tests on over 100 crystals, our DFT code's and VASP's mean charges of an element differed by 0.01 e in the median, and by about 0.3 e at most, in perchlorates, where our DFT code's match a calculation with all the electrons."}, "notes": ["A Bader charge is not an oxidation state: in a salt it's usually smaller, and in an alloy it also counts how the atoms share the space.", "Our own script averages the atoms' charges, and gives any maximum of the density on a bond between two like atoms of a non-metal or metalloid to those atoms.", "The remaining notes are on the crystal's structure and ground state.", "In square sheets of Fe in tetrahedra, r²SCAN gives moments that are too large, and often a gap. Real crystals with such sheets are mostly metals, with smaller moments or, as in FeSe and LiFeAs, no magnetic order.", "r²SCAN can choose the wrong magnetic order, or give one to a crystal that really has none."], "caution": "The crystal's structure or ground state is in some doubt; see the notes after the results.", "values": {"mean_charges_e": {"Na": 0.82, "Fe": 0.5, "As": -1.32}, "mean_basin_volumes_Å3": {"Na": 9.7, "Fe": 13.7, "As": 33.3}}, "structure": {"origin_choice": 2, "cell": {"a": 4.044, "c": 6.919}, "sites": [["Na", "2c", 0.25, 0.25, 0.3514], ["Fe", "2a", 0.75, 0.25, 0], ["As", "2c", 0.25, 0.25, 0.7939]], "relaxed_in": "r²SCAN", "starting_structure": "a calculated one from the Materials Project"}, "ground_state": {"method": "r²SCAN", "program": "our DFT code", "energy_above_hull_meV_per_atom": 0, "magnetic_order": "antiferromagnetic"}, "notes_on_the_results": {"notes": ["The remaining notes are on the crystal's structure and ground state.", "Learned potentials relaxed some other structures of this formula and put them higher, and DFT didn't calculate them, so one may still be lower.", "In its magnetic order, a distortion strains the crystal by up to 1.6%, which is averaged out in the structure that is given."]}, "run_times": {"this_property": ["Our DFT code, r²SCAN single point with Bader charges (12 atoms, 200 k-points, spin-polarised): 22 s on 16 vCPUs (AMD EPYC)."]}}